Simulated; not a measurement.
{"formula": "Mg2In8Al", "space_group": "P4/mmm", "property": "plasma frequency and Fermi velocity", "method": {"name": "r²SCAN", "program": "The DFT code and BoltzTraP2 26.3.1", "known_error": "In our tests on 28 metals, its plasma frequencies missed the measured ones by 13% in the median and were mostly too high, most of all in the magnets Fe and FeSn, at 1.7 and 2.6 times the measured."}, "notes": ["BoltzTraP2 interpolated the bands from 3318 irreducible k-points. The sums over the Fermi surface are at 300 K, without spin–orbit coupling. The plasma frequency is Drude's, unscreened. All electrons are taken to have one mean free path λ, which isn't calculated. Correlations that make electrons heavier are left out."], "values": {"plasma_frequency_eV": 7.45, "rms_fermi_velocity_1e5_m_per_s": 11.5, "resistivity_times_mean_free_path_1e-16_ohm_m2": 10.6, "lowest_plasma_frequency_eV": 6.95, "highest_plasma_frequency_eV": 7.69, "resistivity_times_mean_free_path_along_best_axis_1e-16_ohm_m2": 10.1, "resistivity_times_mean_free_path_along_worst_axis_1e-16_ohm_m2": 12.0}, "structure": {"cell": {"a": 4.568, "c": 12.922}, "sites": [["Mg", "2g", 0, 0, 0.3252], ["In", "2e", 0, 0.5, 0.5], ["In", "2h", 0.5, 0.5, 0.3172], ["In", "4i", 0, 0.5, 0.1416], ["Al", "1a", 0, 0, 0]], "relaxed_in": "r²SCAN", "starting_structure": "a calculated one from the Alexandria database"}, "ground_state": {"method": "r²SCAN", "program": "dft", "energy_above_hull_meV_per_atom": 52, "magnetic_order": "none"}, "notes_on_the_results": {"notes": ["The plasma frequency is 7.69 eV in the ab plane and 6.95 along c, with a root mean square of 7.45. On their own k-mesh, these sums have 0.39 states per eV and atom at the Fermi level.", "The resistivity times λ is 10.1 × 10⁻¹⁶ Ω m² in the ab plane and 12.0 along c, with a harmonic mean of 10.6."]}, "run_times": {"this_property": ["r²SCAN single point with band energies (11 atoms, 243 k-points, bands at 40 k-points): 19 s on 4 vCPUs (AMD EPYC).", "r²SCAN single point with band energies, 11 runs (11 atoms, 243 k-points): from 9 s (bands at 90 k-points) to 45 s (bands at 1,659 k-points) on 16 vCPUs (AMD EPYC), summing to 4.1 min.", "BoltzTraP2, band interpolation and Boltzmann transport, 5 runs (11 atoms): from 14 s (9 bands, 40 irreducible k-points) to 29 s (10 bands, 1,245 irreducible k-points) on 4 vCPUs (AMD EPYC), summing to 1.8 min.", "BoltzTraP2, band interpolation and Boltzmann transport (11 atoms, 10 bands, 3,318 irreducible k-points): 60 s on 32 vCPUs (AMD EPYC).", "Together these used 1.8 vCPU-hours."]}}